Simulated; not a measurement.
{"formula": "PdHg4", "space_group": "Im-3m", "property": "relaxed structure and formation energy", "method": {"name": "r²SCAN", "program": "our DFT code", "known_error": "On alloys and other crystals with few anions or none in our tests, it missed measured formation enthalpies by 0.05 eV per atom and volumes by 1.5% on average. Its competing phases and elements may have used any of our builds. Put on one zero, their energies agreed within 0.13 meV per atom in nine of ten, but about one magnetic run in fifty ended in another state."}, "notes": ["A learned potential took the relaxation's first steps, and DFT finished it. No distortion of lower symmetry was looked for, except any that an order of spins or orbitals brings, so the crystal may be unstable against one.", "The values with spin–orbit coupling rest on a further run, with no atom moved. All the others leave it out. In our tests on six compounds, our DFT code and VASP differed by 0.01 eV per atom on average in the coupling's effect on the formation energy.", "The hull is built from a list of measured and predicted phases of these elements, in the same method. Most of those were relaxed by a learned potential and then loosely by DFT, which in a few left the potential's cell as it was.", "In our tests the cohesive energies of 22 transition metals missed by 0.4 eV per atom on average, and a compound carries its elements' errors in proportion.", "The states at the Fermi level are averaged over about 0.1 eV.", "Our list of phases has no other structure of this formula, so none was compared."], "values": {"formation_energy_eV_per_atom": -0.132, "energy_above_hull_meV_per_atom": 0, "cohesive_energy_eV_per_atom": 1.32, "band_gap_eV": 0.0, "states_at_fermi_level_per_eV_per_atom": 0.23, "unenhanced_sommerfeld_coefficient_mJ_per_K2_per_mol_of_atoms": 0.54, "density_g_per_cm3": 12.17, "volume_Å3_per_atom": 24.8, "magnetic_order": "none", "formation_energy_with_spin_orbit_eV_per_atom": -0.151, "band_gap_with_spin_orbit_eV": 0.0, "states_at_fermi_level_with_spin_orbit_per_eV_per_atom": 0.23, "dimensions_of_bonding": 3, "is_polar": false, "nearest_neighbours_Å": {"Pd–Hg": 2.72}, "neighbours": {"Pd": "8 Hg at 2.72 Å [cube]", "Hg": "2 Pd at 2.72 Å (180° apart) and 6 Hg at 3.14 Å"}, "lowest_mixture_of_other_formulas": [{"formula": "PdHg2", "space_group": "P4/mmm", "share_of_atoms": 0.6, "formation_energy_eV_per_atom": -0.178, "structure_is_by_analogy": true}, {"formula": "Hg", "share_of_atoms": 0.4}], "energy_above_that_mixture_meV_per_atom": -25}, "structure": {"cell": {"a": 6.282}, "sites": [["Pd", "2a", 0, 0, 0], ["Hg", "8c", 0.25, 0.25, 0.25]], "relaxed_in": "r²SCAN", "before_relaxation": {"source": "a calculated one, made by putting other elements into a structure from the Materials Project or the Crystallography Open Database and relaxing it with the learned potential PET-OMat", "space_group": "Im-3m", "cell": {"a": 6.42}, "sites": [["Pd", "2a", 0, 0, 0], ["Hg", "8c", 0.25, 0.25, 0.25]]}}, "notes_on_the_results": {"notes": ["The formation energy is relative to fcc Pd (ferromagnetic in r²SCAN, unlike the real metal; the moments lower that metal by about 10 meV per Pd atom) and solid Hg.", "The relaxed crystal is itself among the listed phases, one built by analogy with a form of PtHg₄.", "No lower state came from starting with parallel spins.", "Its electrons could fill whole bands, but these overlap the next by at least 1.00 eV."]}, "run_times": {"relaxation_and_ground_state": ["Our DFT code, r²SCAN single point, 5 runs (5 atoms): from 6 s (7×7×7 k-mesh, light settings) to 9 s (7×7×7 k-mesh, spin-polarised, light settings) on 4 vCPUs (Intel Xeon), summing to 41 s.", "Our DFT code, r²SCAN relaxation (5 atoms, 7×7×7 k-mesh, 5 steps): 17 s on 4 vCPUs (Intel Xeon).", "Our DFT code, r²SCAN single point with band energies (5 atoms, 7×7×7 k-mesh, bands at 72 k-points): 13 s on 4 vCPUs (Intel Xeon).", "Our DFT code, r²SCAN single point with density of states (5 atoms, 6×6×6 k-mesh, 12×12×12 k-mesh for the density of states): 13 s on 4 vCPUs (Intel Xeon).", "Our DFT code, r²SCAN+SOC single point with density of states (5 atoms, 6×6×6 k-mesh, 12×12×12 k-mesh for the density of states): 9 s on 16 vCPUs (Intel Xeon).", "Together these used 8.0 vCPU-minutes."]}}